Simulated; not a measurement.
{"material": "AlN with Zn on 8.33% of the cation sites and Si on 8.33% of the cation sites, as a (0001) film at -3% biaxial strain", "wanted": "its permittivity, stiffness and piezoelectric constants", "series": ["AlN with 4 X on cation sites and 4 Si on cation sites, in a cell of 48 formula units, as a film at -3% strain: the element X changes", "AlN with 4 Zn on cation sites and 4 X on cation sites, in a cell of 48 formula units, as a film at -3% strain: the element X changes", "AlN with 4 Zn on cation sites and 4 Si on cation sites, in a cell of 48 formula units, as a film: the strain changes", "AlN with n Zn on cation sites and n Si on cation sites, in a cell of 48 formula units, as a film at -3% strain: the number n changes"], "method": "Plane-wave PAW DFT in our DFT code, at 0 K, in a neutral periodic cell of 48 formula units, Al40Zn4Si4N48, with a smooth cutoff centred at 570 eV (510 in HSE06). Structures were searched with the learned potential PET-MAD, and relaxed on the forces of r²SCAN+rVV10. The cations are in one fixed quasi-random arrangement. The film is a bulk cell with no surfaces, whose plane is held at this strain from the same composition's stress-free wurtzite phase (positive is tensile). Its height is free. Values in r²SCAN, PBEsol and LDA are each relaxed again in that functional, on its own lattice. Gaps are between the last filled and the first empty level on four k-points that include Γ, after a search for lower electronic states, and HSE06's are on the r²SCAN+rVV10 structures. Optical permittivities and Born charges are by perturbation theory, on k-points that our DFT code refines. The ions' harmonic response, the stiffness and the Berry phases are by finite differences on the k-point (¼, ¼, ¼).", "definitions": "Permittivities are relative and at fixed strain, stiffnesses are at fixed field, and piezoelectric constants are the proper ones. All are those of one domain, with no part from moving walls, hopping defects or a change of phase. Axis 3 is c, from a cation to the anion that it bonds along c, and the tensors are averaged about it. d33f = e33/C33 and e31f = e31 − e33·C13/C33 are a clamped film's, kt² = e33²/(e33² + ε₀·ε33·C33), and the sound speed is the longitudinal one at open circuit. Stiffnesses are the slopes of the stress in the strained state, and C13 is that of σ3. The effective polar frequency is that at which one vibration with all the Born charges' strength would give the ions' part of the permittivity. The shifts are means along axis 3, for a field or a strain along it, and linearity is tested only there. Coordinations are Hoppe's effective ones.", "known_errors": ["Mean errors of r²SCAN+rVV10 against measurements at room temperature, with marks that were set beforehand: undoped wurtzites' stiffness, 5% on 15 values (mark 10%); undoped wurtzites' piezoelectric constants, 17% on 6 values (mark 20%); undoped wurtzites' static permittivity, 8% on 5 values (mark 15%); AlScN's stiffness, 5% on 14 values (mark 10%) and 8% on 6 changes with doping (mark 50%); AlScN's piezoelectric constants e, 10% on 11 values (mark 20%) and 22% on 2 changes with doping (mark 50%); AlScN's piezoelectric constants d, 13% on 7 values (mark 30%); d33 in wurtzite alloys other than AlScN, 57% on 4 values (mark 30%), which misses; their gain in d33, 37% on 6 changes with doping (mark 50%); AlN alloys' coupling, 36% on 7 values (mark 30%) and 65% on 2 changes with doping (mark 50%), which misses; AlN alloys' sound speed, 6% on 5 values (mark 7%) and 20% on 3 changes with doping (mark 50%); AlN alloys' static permittivity, 19% on 8 values (mark 20%); wurtzites' optical permittivity, 12% on 11 values (mark 10%) and 37% on 5 changes with doping (mark 50%), which misses.", "For AlN and its alloys alone, the sizes were off by these amounts: static permittivity −35 to +15% (9 values); constants e −13 to +24% (14 values); constants d −22 to +28% (9 values); coupling −4 to +94% (7 values); stiffness −16 to +14% (19 values); optical permittivity −6 to −3% (3 values).", "Most alloys' measured values are films' or resonators', and laboratories differ by up to about half, so that error may not all be the method's. Strained films, GaN's piezoelectric constants and hosts other than AlN, GaN and ZnO weren't checked against measurements.", "Against denser k-meshes, in three alloys, the semilocal permittivities, stiffnesses and e33 moved by 0.2% at most, and the shears' e by under 2%.", "In 8 polar cells VASP, along our DFT code's patterns of shifts, differed on average by 12.6% in the ions' part of ε33, 1.2% in e33 and 0.3% in C33.", "In 12 nitride alloys, the standard deviation between two or three quasi-random arrangements was 0 to 8% in e33, 1 to 12% in d33f and 0 to 5% in ε33."], "phases": {"wurtzite": {"static_permittivity_33": {"r²SCAN+rVV10": 9.05, "r²SCAN": 9.1, "PBEsol": 9.67, "LDA": 9.41}, "static_permittivity_11": {"r²SCAN+rVV10": 7.7, "r²SCAN": 7.71, "PBEsol": 8.24, "LDA": 8.05}, "optical_permittivity_33": {"r²SCAN+rVV10": 4.57, "r²SCAN": 4.55, "PBEsol": 4.98, "LDA": 4.88}, "optical_permittivity_11": {"r²SCAN+rVV10": 4.27, "r²SCAN": 4.25, "PBEsol": 4.63, "LDA": 4.55}, "e33_C_per_m2": {"r²SCAN+rVV10": 0.92, "r²SCAN": 0.87, "PBEsol": 0.97, "LDA": 1.04}, "e31_C_per_m2": {"r²SCAN+rVV10": -0.76, "r²SCAN": -0.75, "PBEsol": -0.8, "LDA": -0.82}, "e15_C_per_m2": {"r²SCAN+rVV10": -0.53, "r²SCAN": -0.51, "PBEsol": -0.56, "LDA": -0.58}, "d33f_pm_per_V": {"r²SCAN+rVV10": 1.97, "r²SCAN": 1.88, "PBEsol": 2.24, "LDA": 2.27}, "e31f_C_per_m2": {"r²SCAN+rVV10": -0.99, "r²SCAN": -0.96, "PBEsol": -1.05, "LDA": -1.09}, "thickness_coupling_kt2_percent": {"r²SCAN+rVV10": 2.2, "r²SCAN": 2.0, "PBEsol": 2.5, "LDA": 2.8}, "C33_GPa": {"r²SCAN+rVV10": 466, "r²SCAN": 462, "PBEsol": 435, "LDA": 457}, "C11_GPa": {"r²SCAN+rVV10": 454, "r²SCAN": 453, "PBEsol": 420, "LDA": 440}, "C12_GPa": {"r²SCAN+rVV10": 185, "r²SCAN": 182, "PBEsol": 177, "LDA": 187}, "C13_GPa": {"r²SCAN+rVV10": 114, "r²SCAN": 112, "PBEsol": 114, "LDA": 121}, "C44_GPa": {"r²SCAN+rVV10": 104, "r²SCAN": 105, "PBEsol": 93, "LDA": 97}, "sound_speed_along_c_km_per_s": {"r²SCAN+rVV10": 11.34, "r²SCAN": 11.31, "PBEsol": 11.02, "LDA": 11.18}, "gap_eV": {"r²SCAN+rVV10": 4.01, "r²SCAN": 4.03, "PBEsol": 3.33, "LDA": 3.54, "HSE06": 4.87}, "lattice_constants_A": {"r²SCAN+rVV10": [3.008, 5.069], "r²SCAN": [3.012, 5.074], "PBEsol": [3.016, 5.083], "LDA": [2.992, 5.044]}, "what_explains_them_in_r²SCAN+rVV10": {"c_over_a": 1.685, "mean_u": 0.3724, "least_and_most_buckling_of_a_column_A": [0.57, 0.72], "volume_per_cation_site_A3": 19.85, "density_g_per_cm3": 3.704, "by_element": {"Al": {"coordination": 3.9, "bond_A": 1.855, "bader_charge_e": 2.5, "born_charge_11_33_e": [2.55, 2.68], "shift_against_N_pm_per_MV_per_cm": 0.19, "shift_against_N_pm_per_percent_of_strain": 0.71}, "Zn": {"coordination": 4.0, "bond_A": 1.979, "bader_charge_e": 1.1, "born_charge_11_33_e": [1.65, 1.88], "shift_against_N_pm_per_MV_per_cm": 0.17, "shift_against_N_pm_per_percent_of_strain": 0.73}, "Si": {"coordination": 4.0, "bond_A": 1.757, "bader_charge_e": 3.16, "born_charge_11_33_e": [3.08, 3.33], "shift_against_N_pm_per_MV_per_cm": 0.15, "shift_against_N_pm_per_percent_of_strain": 0.66}, "N": {"coordination": 3.9, "bond_A": 1.851, "bader_charge_e": -2.44, "born_charge_11_33_e": [-2.52, -2.67]}}, "mean_stress_in_the_plane_GPa": -16.0, "effective_polar_frequency_11_33_per_cm": [705, 652], "ions'_part_of_the_permittivity_33": {"linear": 4.49, "between fields of ±1 MV/cm": 4.49}, "with_the_ions_clamped": {"e33_C_per_m2": -0.62, "C33_GPa": 550}, "ions'_part_of_e33_C_per_m2": {"linear": 1.53, "between strains of ±0.5%": 1.53}}}}, "changes": {"from": "AlN with Zn on 8.33% of the cation sites and Si on 8.33% of the cation sites, as a (0001) film at 0% biaxial strain", "the wurtzite phase's static permittivity along c": {"r²SCAN+rVV10": -0.49, "r²SCAN": -0.47, "PBEsol": -0.56, "LDA": -0.53, "methods_agree_on_the_sign": "yes"}, "the wurtzite phase's e33, in C/m²": {"r²SCAN+rVV10": -0.48, "r²SCAN": -0.47, "PBEsol": -0.51, "LDA": -0.5, "methods_agree_on_the_sign": "yes"}, "the wurtzite phase's d33 with its plane clamped, in pm/V": {"r²SCAN+rVV10": -1.7, "r²SCAN": -1.66, "PBEsol": -1.96, "LDA": -1.91, "methods_agree_on_the_sign": "yes"}, "the wurtzite phase's thickness coupling kt², in %": {"r²SCAN+rVV10": -3.5, "r²SCAN": -3.3, "PBEsol": -3.9, "LDA": -4.0, "methods_agree_on_the_sign": "yes"}, "the wurtzite phase's C33, in GPa": {"r²SCAN+rVV10": 85, "r²SCAN": 83, "PBEsol": 83, "LDA": 88, "methods_agree_on_the_sign": "yes"}}, "r²SCAN+rVV10_structure_of_the_wurtzite_phase": {"cell_A": [[9.023, 0.0, 0.0], [0.0, 10.419, 0.0], [0.0, 0.0, 10.137]], "fractional_positions": {"Al": "0.9981 0.9996 0.9980; 0.1677 0.2494 0.9972; 0.0010 0.1662 0.2497; 0.1654 0.4138 0.2514; 0.0028 0.9998 0.5009; 0.1694 0.2478 0.5020; 0.9997 0.1671 0.7497; 0.1698 0.4174 0.7461; 0.0008 0.4991 0.9965; 0.1682 0.7505 0.9979; 0.9988 0.6660 0.2536; 0.1680 0.9183 0.2506; 0.0004 0.5010 0.5035; 0.1637 0.7520 0.5020; 0.0006 0.6675 0.7503; 0.1658 0.9164 0.7517; 0.3355 0.9986 0.9954; 0.5013 0.2496 0.9987; 0.3339 0.1651 0.2483; 0.4985 0.4155 0.2493; 0.4963 0.2486 0.5021; 0.3351 0.1660 0.7508; 0.3324 0.5005 0.0001; 0.4999 0.7483 0.9952; 0.5009 0.9192 0.2521; 0.5007 0.7518 0.4995; 0.5005 0.9155 0.7501; 0.8317 0.2508 0.9963; 0.6642 0.1670 0.2524; 0.6635 0.0002 0.5004; 0.8332 0.2478 0.5005; 0.6650 0.1674 0.7486; 0.8323 0.4168 0.7493; 0.6676 0.5002 0.9963; 0.8321 0.7515 0.9959; 0.8317 0.9192 0.2548; 0.6658 0.5001 0.4999; 0.8344 0.7522 0.5025; 0.6664 0.6667 0.7476; 0.8336 0.9174 0.7487", "Zn": "0.3324 0.0008 0.5063; 0.4995 0.4182 0.7528; 0.3346 0.6676 0.7518; 0.6676 0.0010 0.0009", "Si": "0.3329 0.6636 0.2503; 0.3319 0.4980 0.4975; 0.8354 0.4166 0.2513; 0.6689 0.6663 0.2533", "N": "0.9983 0.9988 0.1856; 0.1660 0.2513 0.1842; 0.0008 0.1688 0.4347; 0.1718 0.4213 0.4367; 0.0002 0.0024 0.6859; 0.1664 0.2500 0.6871; 0.9993 0.1680 0.9375; 0.1679 0.4173 0.9354; 0.9917 0.4960 0.1904; 0.1754 0.7429 0.1921; 0.9981 0.6643 0.4359; 0.1584 0.9109 0.4300; 0.9999 0.4992 0.6870; 0.1573 0.7543 0.6825; 0.0005 0.6656 0.9408; 0.1651 0.9162 0.9401; 0.3344 0.9975 0.1837; 0.5007 0.2521 0.1867; 0.3324 0.1765 0.4288; 0.4923 0.4232 0.4359; 0.3322 0.9991 0.7005; 0.4990 0.2432 0.6821; 0.3339 0.1676 0.9384; 0.4991 0.4190 0.9530; 0.3307 0.5070 0.1930; 0.5015 0.7366 0.1951; 0.3328 0.6577 0.4274; 0.5062 0.9107 0.4314; 0.3250 0.4977 0.6633; 0.5098 0.7525 0.6785; 0.3325 0.6649 0.9492; 0.4941 0.9094 0.9346; 0.6676 0.0012 0.1978; 0.8319 0.2614 0.1898; 0.6658 0.1702 0.4366; 0.8340 0.4166 0.4250; 0.6677 0.0006 0.6856; 0.8343 0.2518 0.6842; 0.6673 0.1769 0.9316; 0.8344 0.4185 0.9369; 0.6764 0.5045 0.1957; 0.8237 0.7456 0.1905; 0.6683 0.6651 0.4248; 0.8338 0.9173 0.4390; 0.6769 0.5045 0.6788; 0.8338 0.7494 0.6859; 0.6674 0.6653 0.9369; 0.8424 0.9117 0.9315"}}, "run_times": ["one phase's search with PET-MAD, and its r²SCAN+rVV10 relaxations in our DFT code (96 atoms): 165 s on 4 vCPUs (AMD EPYC).", "one phase's search with PET-MAD, and its r²SCAN+rVV10 relaxations in our DFT code (96 atoms): 112 s on 8 vCPUs (AMD EPYC).", "one phase's r²SCAN+rVV10 relaxations in our DFT code as a clamped film, with starts and steps from PET-MAD (96 atoms): 68 s on 8 vCPUs (AMD EPYC).", "r²SCAN+rVV10 relaxations and responses to fields and strains, for 1 phase, in our DFT code (96 atoms): 3,139 s on 16 vCPUs (Intel Xeon).", "the phases relaxed again in r²SCAN, in our DFT code, with steps from PET-MAD (96 atoms): 53 s on 8 vCPUs (AMD EPYC).", "r²SCAN relaxations and responses to fields and strains, for 1 phase, in our DFT code (96 atoms): 447 s on 16 vCPUs (AMD EPYC).", "the phases relaxed again in PBEsol, in our DFT code, with steps from PET-MAD (96 atoms): 35 s on 8 vCPUs (AMD EPYC).", "PBEsol relaxations and responses to fields and strains, for 1 phase, in our DFT code (96 atoms): 207 s on 16 vCPUs (AMD EPYC).", "the phases relaxed again in LDA, in our DFT code, with steps from PET-MAD (96 atoms): 34 s on 8 vCPUs (AMD EPYC).", "LDA relaxations and responses to fields and strains, for 1 phase, in our DFT code (96 atoms): 415 s on 16 vCPUs (Intel Xeon 6975P-C).", "HSE06 single points in our DFT code, with a search for lower electronic states (96 atoms): 10 s on one H100."]}